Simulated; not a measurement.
{"property": "hyperfine couplings of a paramagnetic defect, as ESR and ENDOR would see them", "host": "wurtzite AlN", "formula": "AlN", "defect": "P on a site of Al", "symbol": "P_Al", "charge": -3, "spin_S": "1/2", "method": "Every coupling is calculated by DFT, and not measured, in the plane-wave PAW program VASP 6.6.1 (a patched build), with the tensors as in Szász, Hornos, Marsman and Gali (Phys. Rev. B 88, 075202). Each is under its method's name: the screened hybrid HSE06; DD-PBE0, an unscreened hybrid with a share of 1/ε∞ = 0.236 of exact exchange (with ε∞ from r²SCAN in our DFT code); the meta-GGA r²SCAN; or the GGA PBEsol. With less exact exchange a trapped carrier tends to spread further. The cell has 160 sites, on r²SCAN's lattice from our DFT code, with the Γ point alone, a cutoff of 400 eV and the PAW files Al_GW, N and P_GW. The starting structure and the spin came from an earlier search over sites, shapes and spins, in r²SCAN and HSE06 in our DFT code. HSE06 relaxed it at that spin, aiming at forces under 0.05 eV/Å. Each method was then made self-consistent at that one structure and spin, from HSE06's orbitals. To show the one k-point's error, which is probably smaller in the hybrids, PBEsol was also run on a 2×2×2 Monkhorst–Pack mesh. The contact term includes VASP's perturbative term for the core's polarisation at N, which VASP finds with a GGA's potential in every method. It leaves out the frozen core's polarisation at Al and P. The calculation is scalar-relativistic, with no spin–orbit coupling, and so has no g shift and no orbital term. It has no vibrations either. Nuclear spins, moments and abundances are from EasySpin's table, after Stone (IAEA INDC(NDS)-0658 and 0650).", "lab_check": "For nuclei other than transition-metal guests' own, the method passed its check against 73 measured couplings of 45 centres: HSE06's median error in a coupling's size was 7%, with 65 within 30%. DD-PBE0's was 7%, r²SCAN's 10% and PBEsol's 19%. HSE06's median error in 16 measured quadrupole couplings' sizes was 8%, and 58 of 71 centres had the point group of their source's model. Signs weren't checked, and many of the measured values were read from abstracts or from others' tables. Another 8 measured centres have no finished calculation.", "known_error": "In tests in HSE06 on a few centres, the largest coupling of the atom with the most spin changed by up to 7% in a cell twice as large (5 centres, in SiC, AlN, Si₃N₄ and HfO₂), by up to 3% with a higher cutoff and finer grids (9 centres), and by under 1% when relaxed further (10). In the first two of those tests, weaker couplings changed by up to 11% and 6%. All of those were at the Γ point. For five more centres in smaller cells of InGaZnO₄, In₂O₃ and ZnO, three of them at a mean-value point, the higher cutoff and finer grids changed none by over 4%. In narrower gaps the spin reaches further, and the errors are larger: for Se⁺ in Si, in PBEsol, 512 sites on a mesh changed the nearest Si's coupling by about 20%, and a weaker one by over a factor of two. Each PAW file was tested on a few small radicals or free ions, against all-electron X2C in PySCF in the same functional, with the coupling's operator by our own code. Each isotope below has VASP's error in a for the worst test with s-like spin, and for the worst with pure p or d spin, whose a comes from polarisation alone, where there was such a test. Those errors are percentages of the all-electron HSE06 value, and a positive one lies on the side away from zero. With p or d spin, much of r²SCAN's and PBEsol's difference from HSE06 in a is this error in the core's treatment, so b and the atoms' spins compare the functionals more fairly. The field gradients weren't tested in that way. Quadrupole couplings of B, Zn, Ga, Ge and In may be somewhat off. Searching 47 defects again, with three times the random moves, found a state that was over 0.1 eV lower at 5 of their 154 stable charges (3%), all in oxides.", "definitions": "Couplings are for H = S·A·I, with the state's whole spin S, and include the sign of the isotope's magnetic moment. The isotropic part a is the contact term. The axial part b is half of the dipolar principal value of largest size, so an axial tensor has a + 2b along its axis and a − b across it. At g = 2, 28.0 MHz splits a line by 1 mT. Vzz is the electric field gradient's principal value of largest size, and η is |Vxx − Vyy|/|Vzz|. In the methods other than HSE06, b and Vzz are from the principal values whose axes lie nearest to HSE06's. An atom's spin is the net spin, in electrons, of all the space that is nearer to it than to any other atom, so a vacancy's is shared among its neighbours. The parts by angular momentum are those within its PAW sphere, which misses much of a diffuse orbital and can take in some of a neighbour's. Places are in Å from the defect's middle. They and the axes are in the Cartesian frame of the primitive cell below. A small v is a vacancy.", "notes": ["In the search this charge was never the lowest, at any Fermi level in the gap, so it would be seen only out of equilibrium, as after light or irradiation.", "The quadrupole coupling of Al may be somewhat too small, through its PAW file."], "structure_in_HSE06": {"in_words": "One P lies 0.77 Å from a 4-fold site of Al, with 1 N at 1.81 Å and 3 Al at 2.43 to 2.55 Å. Of the host's other atoms, these have drawn together: Al–N from 3.08 to 2.04 Å.", "atoms_as_element_x_y_z_spin": ["P 0.00 0.00 0.00 0.52", "N -1.24 0.66 -1.13 0.06", "Al -0.95 0.51 2.18 0.08", "Al -0.94 2.28 -0.25 0.00", "N 0.65 -0.43 2.36 0.02", "Al -2.50 -0.41 -0.29 0.02"]}, "spin_on_all_atoms_by_element": {"HSE06": {"Al": 0.14, "N": 0.34, "P": 0.52}, "DD-PBE0": {"Al": 0.14, "N": 0.34, "P": 0.52}, "r²SCAN": {"Al": 0.14, "N": 0.36, "P": 0.5}, "PBEsol": {"Al": 0.16, "N": 0.37, "P": 0.47}, "PBEsol on the mesh": {"Al": 0.15, "N": 0.38, "P": 0.47}}, "isotopes": {"³¹P": {"I": "1/2", "γ/2π_MHz/T": 17.251, "natural_abundance_percent": 100.0, "tests_on_radicals": {"with s-like spin": {"all_electron_a_in_HSE06_MHz": 1159, "VASP's_error_percent": {"HSE06": 2, "r²SCAN": -4, "PBEsol": 3}}, "with pure p spin": {"all_electron_a_in_HSE06_MHz": 131, "VASP's_error_percent": {"HSE06": 14, "r²SCAN": -21, "PBEsol": 31}}, "VASP's_error_in_b_in_HSE06_percent": -1}}, "¹⁴N": {"I": "1", "γ/2π_MHz/T": 3.078, "Q_barn": 0.02044, "natural_abundance_percent": 99.632, "tests_on_radicals": {"with s-like spin": {"all_electron_a_in_HSE06_MHz": 127, "VASP's_error_percent": {"HSE06": 2, "r²SCAN": 13, "PBEsol": 5}}, "with pure p spin": {"all_electron_a_in_HSE06_MHz": 26.2, "VASP's_error_percent": {"HSE06": 6, "r²SCAN": 67, "PBEsol": 22}}, "VASP's_error_in_b_in_HSE06_percent": 3}}, "²⁷Al": {"I": "5/2", "γ/2π_MHz/T": 11.103, "Q_barn": 0.1466, "natural_abundance_percent": 100.0, "tests_on_radicals": {"with s-like spin": {"all_electron_a_in_HSE06_MHz": 640, "VASP's_error_percent": {"HSE06": -1, "r²SCAN": -5, "PBEsol": 0}}, "with pure p spin": {"all_electron_a_in_HSE06_MHz": -118, "VASP's_error_percent": {"HSE06": 4, "r²SCAN": 11, "PBEsol": -4}}, "VASP's_error_in_b_in_HSE06_percent": 0}}}, "about_the_shells": "No symmetry was imposed on the runs. The approximate point group has those of the crystal's operations that keep the nearby atoms within 0.07 Å (0.2 Å in a flexible network, if its bonds match), and the main spins and their couplings within 15%, in HSE06 or on a mesh if one was run. Spins and tensors are averaged over it, since the supercell and its k-point often have less symmetry than the defect. Where they split like nuclei by more than that, the group found is too low. A shell is the nuclei of one element that lie about as far from the defect's middle and whose principal values match within about 5% of the largest, by symmetry or by chance. Its values are their mean, and its place, neighbours and axis are those of one of them. Only the defect's own atoms, those with the most spin and the most strongly coupled are given, and none that lies nearly as close to the defect's image in the next cell. The values are for one frozen structure, whose spin can be gathered on fewer atoms than ESR finds. A real centre that hops or tunnels between like distortions shows their average, and one on another of the host's sites may differ.", "approximate_point_group": "C1", "shells": [{"nucleus": "³¹P", "count": 1, "role": "the defect's own and the one with the most spin in HSE06", "place_Å": "0.00 0.00 0.00", "neighbours": "1 N at 1.81 Å and 3 Al at 2.43 to 2.55 Å", "spin_on_each_atom": {"HSE06": 0.519, "DD-PBE0": 0.518, "r²SCAN": 0.503, "PBEsol": 0.469, "PBEsol on the mesh": 0.467}, "spin_in_its_sphere_in_HSE06": {"s": 0.024, "p": 0.319, "d": 0.006}, "isotropic_a_MHz": {"HSE06": 396, "DD-PBE0": 389, "r²SCAN": 472, "PBEsol": 419, "PBEsol on the mesh": 423}, "axial_b_MHz": {"HSE06": 216, "DD-PBE0": 216, "r²SCAN": 209, "PBEsol": 193, "PBEsol on the mesh": 192}, "principal_values_in_HSE06_MHz": [828, 184, 175], "axis_of_b_in_HSE06": "0.78 -0.18 -0.60"}, {"nucleus": "¹⁴N", "count": 1, "place_Å": "2.37 0.59 -1.02", "from_the_nearest_atom_with_the_most_spin_Å": 2.65, "neighbours": "3 Al at 1.79 to 1.80 Å", "spin_on_each_atom": {"HSE06": 0.139, "DD-PBE0": 0.139, "r²SCAN": 0.144, "PBEsol": 0.142, "PBEsol on the mesh": 0.147}, "spin_in_its_sphere_in_HSE06": {"s": 0.013, "p": 0.091}, "isotropic_a_MHz": {"HSE06": 33.7, "DD-PBE0": 33.5, "r²SCAN": 36.4, "PBEsol": 28.9, "PBEsol on the mesh": 28.9}, "core's_part_of_a_in_HSE06_MHz": -6.33, "axial_b_MHz": {"HSE06": 6.76, "DD-PBE0": 6.77, "r²SCAN": 7.06, "PBEsol": 6.56, "PBEsol on the mesh": 6.81}, "principal_values_in_HSE06_MHz": [47.3, 27.0, 26.9], "axis_of_b_in_HSE06": "0.85 0.36 -0.38", "quadrupole_coupling_eQVzz/h_MHz": {"HSE06": 0.19, "DD-PBE0": 0.2, "r²SCAN": 0.18, "PBEsol": 0.17, "PBEsol on the mesh": 0.19}, "η_in_HSE06": 0.39}, {"nucleus": "²⁷Al", "count": 1, "place_Å": "-0.95 0.51 2.18", "from_the_nearest_atom_with_the_most_spin_Å": 2.43, "neighbours": "4 N at 1.86 to 1.96 Å and 1 P at 2.43 Å", "spin_on_each_atom": {"HSE06": 0.08, "DD-PBE0": 0.08, "r²SCAN": 0.08, "PBEsol": 0.076, "PBEsol on the mesh": 0.075}, "spin_in_its_sphere_in_HSE06": {"s": 0.004, "p": 0.018, "d": 0.014}, "isotropic_a_MHz": {"HSE06": 29.1, "DD-PBE0": 29.7, "r²SCAN": 34.6, "PBEsol": 41.7, "PBEsol on the mesh": 41.8}, "axial_b_MHz": {"HSE06": 9.0, "DD-PBE0": 9.0, "r²SCAN": 9.01, "PBEsol": 8.44, "PBEsol on the mesh": 8.27}, "principal_values_in_HSE06_MHz": [47.1, 20.1, 20.0], "axis_of_b_in_HSE06": "-0.21 0.12 0.97", "quadrupole_coupling_eQVzz/h_MHz": {"HSE06": -5.62, "DD-PBE0": -5.61, "r²SCAN": -5.25, "PBEsol": -5.12, "PBEsol on the mesh": -5.06}, "η_in_HSE06": 0.35}, {"nucleus": "²⁷Al", "count": 1, "place_Å": "-0.99 0.51 -2.93", "from_the_nearest_atom_with_the_most_spin_Å": 3.13, "neighbours": "4 N at 1.82 to 1.89 Å", "spin_on_each_atom": {"HSE06": 0.009, "DD-PBE0": 0.009, "r²SCAN": 0.01, "PBEsol": 0.01, "PBEsol on the mesh": 0.01}, "spin_in_its_sphere_in_HSE06": {"s": 0.005, "p": 0.005, "d": 0.002}, "isotropic_a_MHz": {"HSE06": 41.6, "DD-PBE0": 41.9, "r²SCAN": 44.2, "PBEsol": 46.2, "PBEsol on the mesh": 43.1}, "axial_b_MHz": {"HSE06": 2.59, "DD-PBE0": 2.6, "r²SCAN": 2.62, "PBEsol": 2.52, "PBEsol on the mesh": 2.54}, "principal_values_in_HSE06_MHz": [46.8, 39.1, 38.9], "axis_of_b_in_HSE06": "0.05 0.07 1.00", "quadrupole_coupling_eQVzz/h_MHz": {"HSE06": -3.64, "DD-PBE0": -3.64, "r²SCAN": -3.49, "PBEsol": -3.53, "PBEsol on the mesh": -3.59}, "η_in_HSE06": 0.75}, {"nucleus": "¹⁴N", "count": 1, "place_Å": "-2.58 -0.39 1.63", "from_the_nearest_atom_with_the_most_spin_Å": 3.07, "neighbours": "4 Al at 1.85 to 1.94 Å", "spin_on_each_atom": {"HSE06": 0.043, "DD-PBE0": 0.043, "r²SCAN": 0.043, "PBEsol": 0.041, "PBEsol on the mesh": 0.042}, "spin_in_its_sphere_in_HSE06": {"s": 0.005, "p": 0.023}, "isotropic_a_MHz": {"HSE06": 15.8, "DD-PBE0": 15.8, "r²SCAN": 17.2, "PBEsol": 14.6, "PBEsol on the mesh": 15.1}, "core's_part_of_a_in_HSE06_MHz": -1.52, "axial_b_MHz": {"HSE06": 1.89, "DD-PBE0": 1.89, "r²SCAN": 1.93, "PBEsol": 1.73, "PBEsol on the mesh": 1.75}, "principal_values_in_HSE06_MHz": [19.6, 13.9, 13.9], "axis_of_b_in_HSE06": "0.87 0.16 -0.47", "quadrupole_coupling_eQVzz/h_MHz": {"HSE06": -0.26, "DD-PBE0": -0.26, "r²SCAN": -0.28, "PBEsol": -0.27, "PBEsol on the mesh": -0.25}, "η_in_HSE06": 0.31}, {"nucleus": "²⁷Al", "count": 1, "place_Å": "-4.10 0.51 2.20", "from_the_nearest_atom_with_the_most_spin_Å": 4.67, "neighbours": "4 N at 1.85 to 1.90 Å", "spin_on_each_atom": {"HSE06": 0.006, "DD-PBE0": 0.006, "r²SCAN": 0.007, "PBEsol": 0.007, "PBEsol on the mesh": 0.007}, "spin_in_its_sphere_in_HSE06": {"s": 0.001, "p": 0.002, "d": 0.001}, "isotropic_a_MHz": {"HSE06": 12.1, "DD-PBE0": 12.2, "r²SCAN": 13.0, "PBEsol": 13.1, "PBEsol on the mesh": 13.6}, "axial_b_MHz": {"HSE06": 1.14, "DD-PBE0": 1.15, "r²SCAN": 1.19, "PBEsol": 1.15, "PBEsol on the mesh": 1.17}, "principal_values_in_HSE06_MHz": [14.3, 11.0, 10.8], "axis_of_b_in_HSE06": "-0.67 0.72 0.20", "quadrupole_coupling_eQVzz/h_MHz": {"HSE06": -3.15, "DD-PBE0": -3.16, "r²SCAN": -3.11, "PBEsol": -3.09, "PBEsol on the mesh": -3.09}, "η_in_HSE06": 0.65}, {"nucleus": "²⁷Al", "count": 1, "caution": "Some of these results are doubtful; see the notes after them.", "place_Å": "-5.62 -0.40 -0.30", "from_the_nearest_atom_with_the_most_spin_Å": 5.64, "neighbours": "4 N at 1.85 to 1.90 Å", "spin_on_each_atom": {"HSE06": 0.003, "DD-PBE0": 0.003, "r²SCAN": 0.003, "PBEsol": 0.003, "PBEsol on the mesh": 0.002}, "spin_in_its_sphere_in_HSE06": {"s": 0.001, "p": 0.001}, "isotropic_a_MHz": {"HSE06": 9.46, "DD-PBE0": 9.57, "r²SCAN": 10.3, "PBEsol": 12.5, "PBEsol on the mesh": 4.79}, "axial_b_MHz": {"HSE06": 0.27, "DD-PBE0": 0.27, "r²SCAN": 0.3, "PBEsol": 0.34, "PBEsol on the mesh": -0.05}, "principal_values_in_HSE06_MHz": [10.0, 9.41, 8.98], "axis_of_b_in_HSE06": "-0.28 0.73 -0.62", "quadrupole_coupling_eQVzz/h_MHz": {"HSE06": 3.27, "DD-PBE0": 3.27, "r²SCAN": 3.19, "PBEsol": 3.18, "PBEsol on the mesh": 3.15}, "η_in_HSE06": 0.82, "notes_on_the_results": {"caution": ["Between the one k-point and the mesh, PBEsol differs by over a third in this shell's largest hyperfine coupling, so every method is rough there."]}}, {"nucleus": "²⁷Al", "count": 1, "caution": "Some of these results are doubtful; see the notes after them.", "place_Å": "-2.50 -0.41 -0.29", "from_the_nearest_atom_with_the_most_spin_Å": 2.55, "neighbours": "4 N at 1.86 to 1.92 Å and 1 P at 2.55 Å", "spin_on_each_atom": {"HSE06": 0.018, "DD-PBE0": 0.018, "r²SCAN": 0.017, "PBEsol": 0.018, "PBEsol on the mesh": 0.018}, "spin_in_its_sphere_in_HSE06": {"s": -0.001, "p": 0.001, "d": 0.005}, "isotropic_a_MHz": {"HSE06": -7.5, "DD-PBE0": -7.2, "r²SCAN": -6.96, "PBEsol": -1.47, "PBEsol on the mesh": -3.46}, "axial_b_MHz": {"HSE06": 1.2, "DD-PBE0": 1.21, "r²SCAN": 1.15, "PBEsol": 1.11, "PBEsol on the mesh": 0.95}, "principal_values_in_HSE06_MHz": [-9.18, -8.22, -5.1], "axis_of_b_in_HSE06": "0.71 -0.53 0.47", "quadrupole_coupling_eQVzz/h_MHz": {"HSE06": -4.1, "DD-PBE0": -4.09, "r²SCAN": -3.98, "PBEsol": -3.86, "PBEsol on the mesh": -3.96}, "η_in_HSE06": 0.68, "notes_on_the_results": {"caution": ["Between the one k-point and the mesh, PBEsol differs by over a third in this shell's largest hyperfine coupling, so every method is rough there."]}}], "agreement_between_methods": {"about": "Each is against HSE06. The overlap is 1 − Σ|s − s′|/Σ(|s| + |s′|) over all atoms, and is 1 where their spins are the same. The counts and the mean are over the shells above that have a principal value of 5 MHz or more in HSE06, and the mean is of the changes' sizes, in the principal value whose axis lies nearest to that of HSE06's largest. DD-PBE0 has nearly HSE06's share of exact exchange in this host, so their agreement is little test.", "DD-PBE0": {"overlap_of_the_atoms'_spins": 1.0, "shells_with_the_same_sign_of_a": "8 of 8", "same_strongest_shell": true, "mean_change_in_the_largest_principal_value_percent": 1}, "r²SCAN": {"overlap_of_the_atoms'_spins": 0.98, "shells_with_the_same_sign_of_a": "8 of 8", "same_strongest_shell": true, "mean_change_in_the_largest_principal_value_percent": 8}, "PBEsol": {"overlap_of_the_atoms'_spins": 0.94, "shells_with_the_same_sign_of_a": "8 of 8", "same_strongest_shell": true, "mean_change_in_the_largest_principal_value_percent": 20}}, "host_crystal": {"space_group": "P6_3mc", "primitive_cell_Å": ["3.1071 0.0000 0.0000", "-1.5536 2.6908 0.0000", "0.0000 0.0000 4.9789"], "supercell_matrix": [[-4, 0, 0], [1, -2, 2], [2, 5, 0]], "nearest_image_Å": 12.4}, "run_times": ["a rough start in PBEsol or PBEsol+U, an HSE06 relaxation, and the couplings in HSE06 and then in the three other methods, and in PBEsol on a mesh, in VASP (160 atoms): 2,946 s on 16 vCPUs (Intel Xeon)."]}